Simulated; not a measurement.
{"formula": "Y6MgFe2", "space_group": "Immm", "property": "Bader charges", "method": {"name": "r²SCAN, with Bader's analysis of the density", "program": "our DFT code", "known_error": "In our tests on over 100 crystals, our DFT code's and VASP's mean charges of an element differed by 0.01 e in the median, and by about 0.3 e at most, in perchlorates, where our DFT code's match a calculation with all the electrons."}, "notes": ["Sites are numbered by element in the order of the structure's list, and are given only where an element's atoms differ by 0.05 e or more.", "A Bader charge is not an oxidation state: in a salt it's usually smaller, and in an alloy it also counts how the atoms share the space.", "Our own script averages the atoms' charges, and gives any maximum of the density on a bond between two like atoms of a non-metal or metalloid to those atoms.", "Electrons between the atoms, as in an electride, count as an atom's unless the density has a maximum there.", "The remaining notes are on the crystal's structure and ground state.", "r²SCAN puts the magnetic metals Cr, Fe and Co too low in energy beside many of their compounds, so one that has been made can seem unstable, most of all where that element is among its competing phases.", "r²SCAN can give a metal moments that are too large, or that the real one lacks, and can choose the wrong order."], "structure": {"cell": {"a": 9.675, "b": 9.701, "c": 10.307}, "sites": [["Y", "8l", 0, 0.2093, 0.2313], ["Y", "8m", 0.2965, 0, 0.3111], ["Y", "8n", 0.287, 0.1864, 0], ["Mg", "2a", 0, 0, 0], ["Mg", "2c", 0.5, 0.5, 0], ["Fe", "4g", 0, 0.3786, 0], ["Fe", "4j", 0.5, 0, 0.1081]], "relaxed_in": "r²SCAN", "starting_structure": "a calculated one from the Alexandria database"}, "values": {"mean_charges_e": {"Y": 0.93, "Mg": -1.46, "Fe": -2.05}, "charges_of_unlike_sites_e": {"Y1": 0.63, "Y2": 1.03, "Y3": 1.12, "Mg1": -1.31, "Mg2": -1.6, "Fe1": -2.01, "Fe2": -2.1}, "mean_basin_volumes_Å3": {"Y": 23.9, "Mg": 37.2, "Fe": 30.7}}, "ground_state": {"method": "r²SCAN", "program": "our DFT code", "energy_above_hull_meV_per_atom": 58, "magnetic_order": "ferromagnetic"}, "run_times": {"this_property": ["Our DFT code, r²SCAN single point with Bader charges (18 atoms, 192 k-points, spin-polarised): 2.0 min on 16 vCPUs (Intel Xeon)."]}}